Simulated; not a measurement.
{"formula": "CdZn3Se4", "space_group": "P-4m2", "property": "point defect", "of": {"defect": "Al on Zn's site", "site": ["Zn", "2f", 0.5, 0.5, 0.2616]}, "method": {"name": "r²SCAN+rVV10 supercell at one k-point, searched from several starting structures in PBEsol, corrected for its size, and set against HSE06's band edges", "program": "VASP 6.6.1, with our DFT code for the band edges and the permittivity, and pydefect 0.10.1 for the correction", "known_error": "Twenty donors' levels were 0.15 eV from measured ones on average, but the seven deeper than 0.1 eV were 0.4 off and the worst 1.4; formation energies were 0.5 eV off for Schottky and Frenkel pairs, nearly all in halides, and a like calculation of neutral oxygen vacancies was 0.8 eV off."}, "notes": ["Only the nearest neighbours are listed, so longer bonds may be left out.", "The remaining notes are on the crystal's structure and ground state.", "The gap in r²SCAN+rVV10 is typically 20 to 30% too narrow, by our tests."], "caution": "Some of these results are doubtful; see the notes after them.", "values": {"host_band_gap_eV": 2.11, "stable_charges": [1, 0], "transition_levels": [{"charges": "+1/0", "above_valence_band_eV": 2.09, "below_conduction_band_eV": 0.02, "kind": "shallow donor"}], "formation_energy_with_fermi_level_at_valence_band_top_eV": {"+1": -1.34, "0": 0.75}, "formation_energy_with_fermi_level_in_mid_gap_eV": -0.29, "growth_for_these_energies": {"favours_the_defect": "most", "chemical_potentials_from_elements_at_0_K_eV": {"Al": -0.44, "Zn": -0.2}, "in_equilibrium_with": ["the phases into which the crystal would decompose, in its place", "elemental Cd", "solid ZnSe from the Materials Project", "solid CdAl₂Se₄ from the Materials Project"]}}, "structure": {"cell": {"a": 4.051, "c": 11.604}, "sites": [["Cd", "1a", 0, 0, 0], ["Zn", "1d", 0, 0, 0.5], ["Zn", "2f", 0.5, 0.5, 0.2616], ["Se", "2g", 0, 0.5, 0.1432], ["Se", "2g", 0, 0.5, 0.6192]], "relaxed_in": "r²SCAN+rVV10", "starting_structure": "a calculated one from the Alexandria database"}, "ground_state": {"method": "r²SCAN+rVV10", "program": "our DFT code", "energy_above_hull_meV_per_atom": 10, "magnetic_order": "none"}, "notes_on_the_results": {"notes": ["Charges from +1 to −1 were calculated, in a supercell of 64 atoms whose images lie 11.5 Å apart. There, at one mean-value k-point, away from Γ, VASP relaxed ten defect structures with PBEsol, and then, with r²SCAN+rVV10, the best at each charge that the defect held. A relaxation stops, often at its first step in the second functional, once it is predicted to gain under 4 meV more in the first or 8 meV in the second, and that gain is counted. One that runs out of steps may have up to 50 meV left. The size correction (after Kumagai and Oba) uses a static permittivity of 9.5 to 9.6 by axis. Of two sites it is on the one that is lowest at a charge of +1, by 0.01 eV in PBEsol. Its other charges were started only there, and on another site its levels may differ.", "Aligned by the mean electrostatic potential, HSE06's valence-band top lies 0.31 eV below r²SCAN+rVV10's, and its conduction-band bottom 0.26 eV above r²SCAN+rVV10's, whose gap is 1.54 eV with the supercell's settings. Unless it is said below, a deep level stays put while those edges move, so its depth changes by that edge's shift.", "The level (+1/0) is shallow: no deeper state of its electron was found by a search that began in PBEsol, and a hydrogen-like model with a calculated band mass of 0.13 free-electron masses binds it by roughly 0.019 eV.", "At a charge of +1, it has 4 Se at 2.40 Å, where Zn had 4 Se at 2.45 Å.", "These energies put the crystal 10 meV per atom above its competing phases of other formulas, which is within the functional's error, so it is taken as level with them, which narrows the chemical potentials' range or fixes them.", "At a charge of −1 the extra electrons spread widely from each of the search's usual starting structures that settled in PBEsol, whose conduction band lies too low. So four distorted starting structures were relaxed again at a k-point where that band lies 0.75 eV higher. The lowest structure that kept those electrons localised was relaxed in r²SCAN+rVV10 at the usual k-point, and kept them there too.", "With the Fermi level at the valence-band top, the formation energy is 4.48 eV at a charge of −1. By these runs that charge is never stable, and in a larger cell the defect may not keep it.", "With the Fermi level less than 1.34 eV above the valence-band top its energy is below zero, so it would form until it had pushed the Fermi level back."]}, "run_times": {"this_property": ["Our DFT code, r²SCAN single point, 2 runs (8 atoms): 9 s (50 k-points) and 14 s (196 k-points) on 4 vCPUs (AMD EPYC).", "Our DFT code, r²SCAN single point with band energies, 3 runs (8 atoms): from 7 s (50 k-points, bands at 3 k-points) to 16 s (50 k-points, bands at 58 k-points) on 4 vCPUs (AMD EPYC), summing to 33 s.", "Our DFT code, HSE06 single point (8 atoms, 50 k-points): 25 s on 16 vCPUs (AMD EPYC).", "Our DFT code, r²SCAN DFPT Γ-point phonons, permittivity and Born charges with their ground state (8 atoms, 100 k-points, 324-point k-mesh for the density and further k-points of its own for the field's response): 54 s on 16 vCPUs (AMD EPYC).", "pydefect, finite-size charge corrections, 10 runs: 2 to 4 s each on 4 vCPUs (AMD EPYC), summing to 26 s.", "Its runs, timed or not, include those on the perfect crystal, and any on an element, but not those behind its hull of competing phases."]}}